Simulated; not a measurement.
{"formula": "Sr3Pt2In3", "space_group": "C2/m", "property": "plasma frequency and Fermi velocity", "method": {"name": "r²SCAN", "program": "The DFT code and BoltzTraP2 26.3.1", "known_error": "In our tests on 28 metals, its plasma frequencies missed the measured ones by 13% in the median and were mostly too high, most of all in the magnets Fe and FeSn, at 1.7 and 2.6 times the measured."}, "notes": ["BoltzTraP2 interpolated the bands from 1876 irreducible k-points. The sums over the Fermi surface are at 300 K, without spin–orbit coupling. The plasma frequency is Drude's, unscreened. All electrons are taken to have one mean free path λ, which isn't calculated. Correlations that make electrons heavier are left out."], "values": {"plasma_frequency_eV": 3.87, "rms_fermi_velocity_1e5_m_per_s": 6.23, "resistivity_times_mean_free_path_1e-16_ohm_m2": 21.0, "lowest_plasma_frequency_eV": 3.15, "highest_plasma_frequency_eV": 4.45, "resistivity_times_mean_free_path_along_best_axis_1e-16_ohm_m2": 15.6, "resistivity_times_mean_free_path_along_worst_axis_1e-16_ohm_m2": 30.5}, "structure": {"cell": {"a": 17.959, "b": 4.574, "c": 5.676, "beta": 101.24}, "sites": [["Sr", "2a", 0, 0, 0], ["Sr", "4i", 0.1625, 0, 0.5776], ["Pt", "4i", 0.22, 0, 0.1012], ["In", "2d", 0, 0.5, 0.5], ["In", "4i", 0.3586, 0, 0.9316]], "relaxed_in": "r²SCAN", "starting_structure": "a calculated one from the Alexandria database"}, "ground_state": {"method": "r²SCAN", "program": "dft", "energy_above_hull_meV_per_atom": 67, "magnetic_order": "none"}, "notes_on_the_results": {"notes": ["The plasma frequency is 4.45 eV along b, 3.90 at 5° from a and 3.15 at 5° from the normal to the ab plane, with a root mean square of 3.87. On their own k-mesh, these sums have 0.42 states per eV and atom at the Fermi level.", "The resistivity times λ is 15.6 × 10⁻¹⁶ Ω m² along b, 21.9 at 2° from a and 30.5 at 2° from the normal to the ab plane, with a harmonic mean of 21.0."]}, "run_times": {"this_property": ["r²SCAN single point with band energies, 7 runs (8 atoms, 240 k-points): from 8 s (bands at 262 k-points) to 55 s (bands at 1,876 k-points) on 16 vCPUs, summing to 2.9 min.", "BoltzTraP2, band interpolation and Boltzmann transport, 4 runs (8 atoms, 5 bands): from 3 s (95 irreducible k-points) to 13 s (1,876 irreducible k-points) on 4 vCPUs (AMD EPYC), summing to 26 s.", "Together these used 48 vCPU-minutes."]}}